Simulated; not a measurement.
{"formula": "ZnF2", "space_group": "P4_2/mnm", "property": "point defect", "of": {"defect": "Al on Zn's site"}, "method": {"name": "HSE06 supercell at one k-point, with the atoms held where r²SCAN left them after a search in PBEsol, and corrected for its size", "program": "VASP 6.6.1, with our DFT code for the band gap and the permittivities, and pydefect 0.10.1 for the correction", "known_error": "Twenty donors' levels were 0.13 eV from measured ones on average, but the eight deeper than 0.1 eV were 0.3 off and the worst 1.2."}, "notes": ["Charges from +1 to −1 were calculated, in a supercell of 78 atoms whose images lie 9.9 Å apart. There, at one mean-value k-point, away from Γ, VASP relaxed ten defect structures with PBEsol, and then, with r²SCAN, the best at each charge that the defect held. A relaxation stops, often at its first step in the second functional, once it is predicted to gain under 4 meV more in the first or 8 meV in the second, and that gain is counted. One that runs out of steps may have up to 50 meV left. The size correction (after Kumagai and Oba) uses a static permittivity of 6.4 to 8.1 by axis.", "Only the nearest neighbours are listed, so longer bonds may be left out.", "The remaining notes are on the crystal's structure and ground state.", "The gap of a halide in r²SCAN is typically 25 to 35% too narrow, by our tests."], "caution": "Some of these results are doubtful; see the notes after them.", "structure": {"cell": {"a": 4.703, "c": 3.127}, "sites": [["Zn", "2a", 0, 0, 0], ["F", "4f", 0.3032, 0.3032, 0]], "relaxed_in": "r²SCAN", "starting_structure": "a measured one from the Crystallography Open Database"}, "values": {"host_band_gap_eV": 6.15, "stable_charges": [1, 0], "transition_levels": [{"charges": "+1/0", "above_valence_band_eV": 6.04, "below_conduction_band_eV": 0.11, "kind": "shallow donor"}]}, "ground_state": {"method": "r²SCAN", "program": "our DFT code", "energy_above_hull_meV_per_atom": 0, "magnetic_order": "none"}, "notes_on_the_results": {"notes": ["VASP then ran HSE06 on three of the defect's structures and on the perfect cell, with the atoms held. Those are the states that were stable in r²SCAN or might become so, and the hybrid hasn't tested any other charge. The valence-band top is the perfect cell's highest level, moved by r²SCAN's step from its k-point to the true top, and the gap of 6.2 eV is HSE06's by our DFT code.", "As the Fermi level rises through the gap, the defect's charge goes from +1 to 0. (+1/0) is shallow: no deeper state of its electron was found, and a hydrogen-like model with a calculated band mass of 0.45 free-electron masses binds it by roughly 0.11 eV. No negative state was found to be stable in the gap.", "Counting from the valence-band top, the study from r²SCAN's energies, in the same gap, has (+1/0) shallow, about 0.11 eV from the conduction-band bottom by a hydrogen-like model.", "At a charge of +1, it has 6 F at 1.83 Å, where Zn had 6 F at 2.03 Å.", "At a charge of −1 the extra electrons spread widely from each of the search's usual starting structures that settled in PBEsol, whose conduction band lies too low. So four distorted starting structures were relaxed again at a k-point where that band lies 0.82 eV higher. None gave a settled structure with those electrons localised in the gap. A DX centre isn't ruled out.", "These further numbers aren't settled. Another state at a charge of 0 isn't counted, since some of the charge is in a band. If it is counted, then by HSE06's own states, at +1 and 0, (+1/0) lies 0.11 eV inside the conduction band. The energy of so spread an electron depends on the cell. At its one k-point, the perfect crystal's lowest empty level lies 0.54 eV above the conduction-band bottom, and the electron gains up to 0.15 eV by exchange with itself.", "A shallow level's depth isn't the hybrid's own, since the model takes its mass and permittivity from the study in r²SCAN. HSE06 often makes so wide a gap too narrow, by a few tenths of an eV or, in the widest, by over 2 eV, so levels may lie further from one edge or both than is given, and one just inside the true gap may be missed."]}, "run_times": {"this_property": ["Our DFT code, r²SCAN single point (6 atoms, 128 k-points): 5 s on 4 vCPUs (AMD EPYC).", "Our DFT code, HSE06 single point with band energies (6 atoms, 64 k-points, bands at 2 k-points): 11 s on 16 vCPUs (AMD EPYC).", "Our DFT code, r²SCAN single point with band energies (6 atoms, 250 k-points, bands at 4 k-points): 6 s on 4 vCPUs (AMD EPYC).", "Our DFT code, r²SCAN DFPT Γ-point phonons, permittivity and Born charges with their ground state (6 atoms, 128 k-points, further k-points of its own for the field's response): 23 s on 4 vCPUs (AMD EPYC).", "pydefect, finite-size charge corrections, 13 runs: 2 to 3 s each on 4 vCPUs (AMD EPYC), summing to 28 s.", "Its runs, timed or not, include those on the perfect crystal, and the semilocal search for the defect's structures."]}}